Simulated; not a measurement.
{"formula": "Na2MnGe2Se6", "space_group": "I4/mcm", "property": "relaxed structure and ground state", "method": {"name": "HSEsol", "program": "dft", "in_general": "The crystal is relaxed with density functional theory in a plane-wave PAW code, using HSEsol, a hybrid of PBEsol with a quarter of exact exchange at short range, with spin. DFT starts from a learned potential's guess (PET-MAD or PET-OMat) where that lies near the starting structure, and from the starting structure too where the guess goes far. A few collinear magnetic orders are tried wherever a moment survives, and the relaxation keeps the starting symmetry unless such an order lowers it. All this is at 0 K, for perfectly ordered crystals, without zero-point energy, spin–orbit coupling, a Hubbard U or long-range dispersion forces. Here r²SCAN relaxes each crystal first and searches its magnetic orders. HSEsol then relaxes it again on a coarser k-mesh, and its energy is corrected to the usual mesh by the change that r²SCAN shows between the two. In HSE06, where we tested it, that leaves an error of about 2 meV per atom in an insulator, and up to 20 in a metal. Where both functionals give a crystal no moments and a gap of over 0.15 eV, and r²SCAN shows that the coarser mesh displaces its structure, that is corrected in the same way.", "caveats": ["HSEsol keeps HSE06's screening length, which HSE06's authors chose partly by its agreement with 13 solids' measured band gaps, and this crystal may have been among them."]}, "caution": "Some of these results are doubtful; see the notes after them.", "values": {"volume_Å3_per_atom": 26.76, "density_g_per_cm3": 4.06, "formation_energy_eV_per_atom": -0.756, "band_gap_eV": 2.52, "magnetic_order": "antiferromagnetic", "net_spin_moment_μB_per_formula_unit": 0.0, "largest_atomic_spin_moment_μB": 4.38}, "structure": {"cell": {"a": 7.899, "c": 18.875}, "sites": [["Na", "8f", 0, 0, 0.1198], ["Mn", "4b", 0, 0.5, 0.25], ["Ge", "8g", 0, 0.5, 0.0839], ["Se", "8h", 0.1595, 0.6595, 0], ["Se", "16l", 0.1676, 0.6676, 0.3423]], "relaxed_in": "HSEsol", "starting_structure": "a measured one from the Crystallography Open Database", "before_relaxation": {"space_group": "I4/mcm", "cell": {"a": 7.772, "c": 19.077}, "sites": [["Na", "8f", 0, 0, 0.113], ["Mn", "4b", 0, 0.5, 0.25], ["Ge", "8g", 0, 0.5, 0.0842], ["Se", "8h", 0.1624, 0.6624, 0], ["Se", "16l", 0.1705, 0.6705, 0.3423]]}}, "measured": ["Measured at 153 K: a = 7.772 Å and c = 19.077 Å (Zhou et al., Journal of Materials Chemistry C, 2016; COD 7235124). The relaxed volume is 2.2% larger. In the measured cell, the relaxed fractional coordinates put every atom within 0.13 Å of its measured place."], "notes_on_the_results": {"notes": ["Relaxed Na₂MnGe₂Se₆: space group I4/mcm, 22 atoms in the primitive cell, 26.76 Å³ per atom, 4.06 g/cm³", "Neighbours: Na has 8 Se (4 at 3.03 and 4 at 3.73 Å). Mn has 4 Se at 2.56 Å [MnSe₄ tetrahedron, angles 94 to 118°]. Ge has 4 Se (2 at 2.33 and 2 at 2.38 Å) [GeSe₄ tetrahedron, angles 97 to 113°]. Se1 has 2 Ge at 2.38 Å (83° apart) and 4 Na at 3.73 Å. Se2 has 1 Ge at 2.33 Å, 1 Mn at 2.56 Å (Ge–Se–Mn 80°) and 2 Na at 3.03 Å. The shortest Mn–Ge distance is 3.13 Å and Ge–Ge 3.17 Å.", "DFT ends in this structure both from the starting structure and from a learned potential's guess. Those two relaxations were in r²SCAN, from whose result HSEsol went on.", "Formation energy: −0.756 eV per atom, from bcc Na (space group Im-3m), antiferromagnetic δ-Mn (space group Im-3m, not its usual form), Ge (space group Fd-3m) and trigonal Se (space group P3_121).", "Magnetism: antiferromagnetic, with no net moment. Spins are opposed in all of the Mn–Mn pairs at 5.59 Å and in none at 7.90 Å. The spins form alternating (100) layers, 3.9 Å apart. The moments within atomic spheres, whose radii are about 0.4 of each atom's shortest bond and so grow with it, are Mn ±4.38 μB. r²SCAN searched the magnetic orders from seven collinear starts, and its best with opposed spins was then relaxed in HSEsol, as were parallel spins. In HSEsol it lies 1.6 meV per Mn below them. The hybrid's coarser k-mesh shifts r²SCAN's own difference between the two by 4 meV per Mn, and may shift the hybrid's by much of that. So that difference isn't given as the energy between orders. In r²SCAN itself, the best order with opposed spins lies 6.7 meV per Mn below parallel spins.", "r²SCAN had relaxed the crystal to 26.91 Å³ per atom.", "Band gap (HSEsol): 2.52 eV on the run's own k-mesh. The search for edges between its points didn't find this state of the orbitals again, so the gap may be smaller."], "on_the_method": {"caveats": ["The search for edges between its points didn't find this state of the orbitals again, so the gap may be smaller."]}}, "run_times": {"this_calculation": ["r²SCAN single point, 8 runs (spin-polarised): from 10 s (22 atoms, 4 k-points) to 46 s (22 atoms, 32 k-points, light settings) on 4 vCPUs, summing to 4.3 min.", "r²SCAN single point, 10 runs (spin-polarised): from 12 s (44 atoms, 8 k-points, light settings) to 45 s (44 atoms, 32 k-points) on 16 vCPUs, summing to 3.7 min.", "r²SCAN relaxation, 2 runs (22 atoms, spin-polarised): 23 s (16 k-points, 6 steps) and 23 s (9 k-points, 5 steps) on 16 vCPUs (Intel Xeon).", "HSEsol single point, 2 runs (44 atoms, 2 k-points, spin-polarised): 7.2 to 8.8 min each on 32 vCPUs.", "HSEsol single point, 2 runs (22 atoms, 4 k-points, spin-polarised): 4.2 to 4.8 min each on 16 vCPUs (AMD EPYC).", "PBEsol+U single point, 2 runs (spin-polarised): 21 s (22 atoms, 9 k-points) and 42 s (44 atoms, 4 k-points) on 4 vCPUs (Intel Xeon).", "HSEsol relaxation (44 atoms, 2 k-points, spin-polarised, 6 steps): 25 min on 32 vCPUs (AMD EPYC).", "HSEsol relaxation (22 atoms, 4 k-points, spin-polarised, 6 steps): 21 min on 16 vCPUs (AMD EPYC).", "r²SCAN single point with band energies, 3 runs (44 atoms, 32 k-points, spin-polarised): from 59 s (bands at 7 k-points) to 79 s (bands at 14 k-points) on 16 vCPUs, summing to 3.5 min.", "HSEsol single point with band energies (44 atoms, 9 k-points, bands at 2 k-points, spin-polarised): 7.2 min on 32 vCPUs (AMD EPYC).", "Together these used 36 vCPU-hours."]}}